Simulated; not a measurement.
{"formula": "Zn8In", "space_group": "I4/mmm", "property": "optical response and colour of a metal", "method": {"name": "r²SCAN", "program": "dft", "known_error": "In our tests on 21 metals, its reflectance near 633 nm missed the measured one by 4 percentage points in the median, but by 19 to 28 in copper, TiN and AuAl₂, and in an earlier test by 38 in VN."}, "notes": ["The spectrum is that of independent particles, without local fields or spin–orbit coupling. The free electrons' damping isn't calculated, but taken as 0.1 eV. The transitions between bands are smeared by 0.1 eV, and their lifetimes, which would smooth peaks and dips, are left out.", "A reflectance is a flat surface's at normal incidence, and the colour is that of its mirror reflection in daylight. They and ε are means over polarisations. The film is free-standing and has that mean ε, and the sunlight is AM1.5G. The sphere is far smaller than the wavelength, and a value for a range is a mean over photon energy. The dip is the lowest clear local minimum from 390 to 750 nm, and its place is only rough.", "The lowest plasmon is taken as the first energy at which ε₁ rises through zero with an ε₂ under 2, or under 5 if that zero is sharp. The strongest peak of energy loss can lie far higher. Over 8 eV ε₁ often grazes zero, so the plasmon can be many eV wide, and another zero could have counted. Its energy hasn't been tested against measurement."], "values": {"unscreened_plasma_energy_of_free_electrons_eV": 11.12, "least_unscreened_plasma_energy_over_polarisations_eV": 11.05, "polarisation_of_plasmon_and_onset": "none, as they are those of the mean ε", "lowest_plasmon_eV": 11.85, "interband_onset_eV": null, "reflectance_percent": {"450 nm": 77, "550 nm": 83, "633 nm": 97, "650 nm": 97}, "permittivity_at_633_nm": {"ε1": -33, "ε2": 3.3}, "dip_in_reflectance": {"wavelength_nm": 490, "reflectance_percent": 76}, "interband_ε2": {"0.5 eV": 76, "0.75 eV": 19, "1 eV": 7.9, "1.25 eV": 4.3, "1.5 eV": 2.7, "2 eV": 1.7, "3 eV": 11, "5 eV": 1.2}, "plasmonic_quality_−ε1/ε2_at_633_nm": 9.9, "colour_CIELAB": {"L*": 94, "a*": 7, "b*": 6, "C*": 10}, "sunlight_absorbed_by_an_opaque_piece_percent": 8, "daylight_through_a_10_nm_film_percent": 26, "width_of_hyperbolic_range_eV": 0.0, "absorption_of_a_small_sphere_in_water_um2_per_um3": {"400 to 700 nm": 6.7, "700 to 1350 nm": 0.22}, "mean_interband_ε2_from_800_to_2500_nm": 15}, "structure": {"cell": {"a": 8.426, "c": 3.962}, "sites": [["Zn", "8h", 0.3236, 0.3236, 0], ["Zn", "8i", 0.3417, 0, 0], ["In", "2a", 0, 0, 0]], "relaxed_in": "r²SCAN", "starting_structure": "a calculated one from the Alexandria database"}, "ground_state": {"method": "r²SCAN", "program": "dft", "energy_above_hull_meV_per_atom": 74, "magnetic_order": "none"}, "notes_on_the_results": {"notes": ["The free electrons' plasma energy is 11.12 eV (11.0 across c and 11.3 along c). With the transitions between bands, the lowest plasmon lies at 11.85 eV, where the mean ε₁ rises through zero and ε₂, with the free electrons' part, is 0.66.", "Up to 8 eV, the mean ε₂ of the transitions between bands has a local peak of 14 at 2.7 eV. It is already over 1 at 0.3 eV, the lowest energy that is looked at, so no onset is given. A clear window, in which it stays under 1 just above the plasmon, is looked for only where the plasmon lies under 5 eV.", "Between 0.5 and 5 eV, a small sphere of it in water absorbs with its most prominent peak at 2.58 eV, where its cross-section for each volume is 10 μm² per μm³ and ε is −16 + 13i for the polarisation that absorbs most. By 5 eV that cross-section has risen further, to 59. The sphere's plasmon needs ε₁ near −3.5 and a small ε₂."]}, "run_times": {"this_property": ["r²SCAN single point with independent-particle optics (9 atoms, 375 k-points, 101 bands, k·p interpolation between the k-points): 1.9 min on 4 vCPUs (AMD EPYC)."]}}